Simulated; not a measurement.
{"formula": "MgGa2TeSe3", "space_group": "P1", "property": "surface energy and band edges", "of": {"face": "(0 1 -1)", "terminations": ["Se, with Ga at 0.60 Å beneath it as cut", "Mg, with Se at 0.61 Å beneath it as cut"]}, "method": {"name": "r²SCAN+rVV10 on a slab", "program": "dft"}, "notes": ["The cut breaks 2.7 Ga–Se (2.42 Å), 2.7 Mg–Se (2.59 Å) and 2.7 Mg–Te (2.79 Å) bonds per nm², for the two new faces together.", "The slab's two sides differ, so its energy and stress are their means, and any pair of numbers is in the order of the terminations.", "The slab is bare and stoichiometric. A learned potential (PET-OMat) chose its cut.", "The values leave out spin–orbit coupling.", "The remaining notes are on the crystal's structure and ground state.", "The gap in r²SCAN+rVV10 is typically 20 to 30% too narrow, by our tests.", "With spin–orbit coupling a gap in r²SCAN+rVV10 is usually too narrow, so it needn't be nearer the real one than the gap without."], "caution": "Some of these results are doubtful; see the notes after them.", "structure": {"cell": {"a": 5.793, "b": 5.902, "c": 6.788, "alpha": 114.2, "beta": 114.46, "gamma": 91.08}, "sites": [["Mg", "1a", 0, 0, 0], ["Ga", "1a", 0.2162, 0.741, 0.4792], ["Ga", "1a", 0.4719, 0.5121, 0.9875], ["Te", "1a", 0.5948, 0.1405, 0.7038], ["Se", "1a", 0.0963, 0.6036, 0.7213], ["Se", "1a", 0.3761, 0.402, 0.2564], ["Se", "1a", 0.8447, 0.8723, 0.2533]], "relaxed_in": "r²SCAN+rVV10", "starting_structure": "a calculated one from the Open Quantum Materials Database", "slab": {"atoms": 28, "thickness_A": 20.6, "surface_cell": {"a": 5.79, "b": 6.91, "gamma": 114.5}}}, "values": {"mean_surface_energy_J_per_m2": null, "ionisation_energy_eV": null, "electron_affinity_eV": null}, "ground_state": {"method": "r²SCAN+rVV10", "program": "dft", "energy_above_hull_meV_per_atom": 23, "magnetic_order": "none"}, "notes_on_the_results": {"notes": ["As cut, the slab has an electric field inside, from a polar cut or from charge that passes between its sides, and it wasn't relaxed. Another termination of this face needn't have one. Such a field tilts a slab's levels, and makes its energy depend on its thickness. So its figures are unreliable, and none is given as a value."], "on_the_method": {"known_error": "None applies, since it gives no value."}}, "run_times": {"this_property": ["The learned potential PET-OMat, first guess at the structure, which DFT may not use (7 atoms): 9 s on 4 vCPUs (AMD EPYC).", "The learned potential PET-OMat, screening and relaxations of candidate slabs, 6 runs (at most 128 atoms): from 42 s (1 face) to 2.6 min (12 faces) on 16 vCPUs, summing to 8.6 min.", "r²SCAN+rVV10 single point, 40 runs: from 8 s (14 atoms, 40 k-points) to 6.3 min (56 atoms, 50 k-points, cell with vacuum) on 16 vCPUs, summing to 63 min.", "r²SCAN+rVV10 single point, 5 runs (7 atoms): from 15 s to 16 s (both of those: 60 k-points) on 4 vCPUs (Intel Xeon), summing to 76 s.", "r²SCAN+rVV10 relaxation in a fixed cell, 5 runs (cell with vacuum): from 37 s (42 atoms, 6 k-points, 8 steps) to 17 min (56 atoms, 28 k-points, 20 steps) on 16 vCPUs, summing to 28 min.", "r²SCAN+rVV10 single point with band energies (56 atoms, 15 k-points, bands at 22 k-points, cell with vacuum): 3.1 min on 16 vCPUs (Intel Xeon).", "r²SCAN+rVV10 single point with band energies, 2 runs (7 atoms, bands at 1 k-point): 11 s (45 k-points) and 18 s (4×4×4 k-mesh) on 4 vCPUs (Intel Xeon).", "HSE06 single point with band energies (7 atoms, 4×4×4 k-mesh, bands at 1 k-point): 34 s on 16 vCPUs (AMD EPYC).", "HSE06 single point, 2 runs (42 atoms, cell with vacuum): 93 s (6 k-points) and 12 min (8 k-points) on 16 vCPUs.", "Together these used 31 vCPU-hours.", "These runs were for 12 cuts of its faces together."]}}